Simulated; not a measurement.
{"formula": "Ca6ThTe8", "space_group": "Fm-3m", "property": "relaxed structure and formation energy", "method": {"name": "r²SCAN+rVV10", "program": "our DFT code"}, "notes": ["A learned potential took the relaxation's first steps, and DFT finished it. No distortion of lower symmetry was looked for, except any that an order of spins or orbitals brings, so the crystal may be unstable against one.", "The values with spin–orbit coupling rest on a further run, with no atom moved. All the others leave it out. In our tests on ThN and ThTe, the coupling raised the formation energy by 0.01 eV per atom in our DFT code, but by 0.06 and 0.03 in VASP.", "The hull is built from a list of measured and predicted phases of these elements, in the same method. Most of those were relaxed by a learned potential and then loosely by DFT, which in a few left the potential's cell as it was.", "In our tests the cohesive energies of Th to Cm missed by up to 1 eV per atom.", "A label such as Te1 counts that element's sites, in the structure's order.", "The formation energy is relative to fcc Ca, fcc Th and trigonal Te.", "Our list of phases has no other structure of this formula, so none was compared.", "Thorium has no stable isotope, so this crystal is radioactive.", "The gap in r²SCAN+rVV10 is typically 20 to 30% too narrow, by our tests.", "With spin–orbit coupling a gap in r²SCAN+rVV10 is usually too narrow, so it needn't be nearer the real one than the gap without."], "values": {"formation_energy_eV_per_atom": -1.806, "energy_above_hull_meV_per_atom": 21, "cohesive_energy_eV_per_atom": 4.45, "band_gap_eV": 1.8, "gap_is_direct": true, "least_direct_gap_eV": 1.8, "density_g_per_cm3": 4.86, "volume_Å3_per_atom": 34.05, "magnetic_order": "none", "formation_energy_with_spin_orbit_eV_per_atom": -1.799, "band_gap_with_spin_orbit_eV": 1.51, "least_direct_gap_with_spin_orbit_eV": 1.51, "dimensions_of_bonding": 3, "is_polar": false, "nearest_neighbours_Å": {"Th–Te": 3.15, "Ca–Te": 3.17}, "neighbours": {"Ca": "6 Te at 3.17 Å [CaTe₆ octahedron]", "Th": "6 Te at 3.15 Å [ThTe₆ octahedron]", "Te1": "6 Ca at 3.17 Å", "Te2": "1 Th at 3.15 Å and 4 Ca at 3.17 Å"}, "lowest_mixture_of_other_formulas": [{"formula": "CaTe", "space_group": "Fm-3m", "share_of_atoms": 0.8, "formation_energy_eV_per_atom": -1.927, "structure_is_from": "the Materials Project"}, {"formula": "ThTe2", "space_group": "Pnma", "share_of_atoms": 0.2, "formation_energy_eV_per_atom": -1.425, "structure_is_by_analogy": true}], "energy_above_that_mixture_meV_per_atom": 21}, "structure": {"cell": {"a": 12.689}, "sites": [["Ca", "24d", 0, 0.25, 0.25], ["Th", "4a", 0, 0, 0], ["Te", "8c", 0.25, 0.25, 0.25], ["Te", "24e", 0.2481, 0, 0]], "relaxed_in": "r²SCAN+rVV10", "before_relaxation": {"source": "a calculated one from the Alexandria database", "space_group": "Fm-3m", "cell": {"a": 12.798}, "sites": [["Ca", "24d", 0, 0.25, 0.25], ["Th", "4a", 0, 0, 0], ["Te", "8c", 0.25, 0.25, 0.25], ["Te", "24e", 0.2467, 0, 0]]}}, "notes_on_the_results": {"notes": ["Through its 6 Te, Ca shares edges with 8 Ca and 2 Th, and corners with 6 Ca (Ca–Te–Ca 179 to 180°). Through its 6 Te, Th shares edges with 12 Ca.", "No moments survive from a start with parallel spins.", "The band gap is direct, at Γ."], "on_the_method": {"known_error": "On compounds with a large volume per atom in our tests, it missed measured formation enthalpies by 0.06 eV per atom and volumes by 1.7% on average. Its competing phases and elements may have used any of our builds. Put on one zero, their energies agreed within 0.13 meV per atom in nine of ten, but about one magnetic run in fifty ended in another state."}}, "run_times": {"relaxation_and_ground_state": ["The learned potential PET-MAD, first guess at the structure, which DFT may not use (15 atoms): 17 s on 4 vCPUs (Intel Xeon).", "Our DFT code, r²SCAN+rVV10 single point, 3 runs (15 atoms): from 11 s (16 k-points) to 24 s (5×5×5 k-mesh) on 4 vCPUs (Intel Xeon), summing to 51 s.", "Our DFT code, r²SCAN+rVV10 relaxation (15 atoms, 16 k-points, 5 steps): 23 s on 4 vCPUs (Intel Xeon).", "Our DFT code, r²SCAN+rVV10 single point with band energies (15 atoms, 3×3×3 k-mesh, bands at 22 k-points): 9 s on 16 vCPUs (Intel Xeon).", "Our DFT code, r²SCAN+rVV10 single point with band energies (15 atoms, 3×3×3 k-mesh, bands at 2 k-points): 15 s on 4 vCPUs (Intel Xeon).", "Our DFT code, r²SCAN+rVV10+SOC single point with band energies, 2 runs (15 atoms, 16 k-points): 11 s (bands at 7 k-points) and 15 s (with a search for the band edges over many further k-points) on 16 vCPUs (Intel Xeon).", "Together these used 16 vCPU-minutes."]}}